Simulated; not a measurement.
{"formula": "FrRb3S2", "space_group": "P-4m2", "property": "refractive index and optical absorption", "method": {"name": "r²SCAN+rVV10 by independent particles, moved to HSE06's gap, without excitons, local fields, phonons or spin–orbit coupling", "program": "dft", "known_error": "In our tests on 54 crystals with direct gaps over 1.2 eV, it missed the refractive index measured below the gap by 3% on average, while Abbe numbers were about a quarter too high, and absorption near the edge was often only half the measured."}, "notes": ["The onsets share the error of HSE06's gap. In our tests on 150 semiconductors to which it gave 1 to 4 eV, HSE06 missed the measured gap by 0.3 eV on average, and was up to about 1 eV too narrow in ionic ones.", "The remaining notes are on the crystal's structure and ground state.", "Nearly all the compounds of Fr from which the hull is built are copies of like elements' compounds, so a missing competing phase is likelier than usual.", "The gap in r²SCAN+rVV10 is typically 20 to 30% too narrow, by our tests."], "structure": {"cell": {"a": 5.556, "c": 7.854}, "sites": [["Fr", "1a", 0, 0, 0], ["Rb", "1b", 0.5, 0.5, 0], ["Rb", "1c", 0.5, 0.5, 0.5], ["Rb", "1d", 0, 0, 0.5], ["S", "2g", 0, 0.5, 0.2617]], "relaxed_in": "r²SCAN+rVV10", "starting_structure": "a guess, made by putting other elements into another crystal's structure, with its cell estimated from like compounds, by learned potentials and a fit to DFT's volumes"}, "values": {"refractive_index_at_long_wavelengths": 1.83, "electronic_permittivity": 3.36, "refractive_index_at_589_nm": 1.92, "birefringence_at_long_wavelengths": 0.003, "birefringence_at_589_nm": 0.004, "abbe_number": null, "onset_of_direct_absorption_at_1_per_μm_eV": 3.23, "onset_above_band_gap_eV": 0.66, "onset_of_direct_absorption_at_10_per_μm_eV": 3.79, "direct_absorption_at_589_nm_per_μm": 0, "efficiency_of_an_ideal_solar_cell_0.5_μm_thick_by_direct_absorption_percent": 2.2}, "ground_state": {"method": "r²SCAN+rVV10", "program": "dft", "energy_above_hull_meV_per_atom": 20, "magnetic_order": "none"}, "notes_on_the_results": {"notes": ["Every transition is moved up by 0.68 eV, which makes the least direct gap 2.73 eV, as in HSE06. The band gap in HSE06 is 2.57 eV, and without phonons nothing is absorbed between the two.", "The transition across r²SCAN+rVV10's least direct gap, at Γ, is weak: its Kane energy 2|p|²/m is 0.02 eV, as a mean over polarisations (0.04 across c and 0.00 along c). That is summed over the 2 transitions within about 0.03 eV of the lowest. The first transition at that point whose mean Kane energy is 1 eV or more lies 0.50 eV higher.", "Direct absorption that is under 1 per μm, but can still matter in a thick piece, begins at the least direct gap of 2.73 eV.", "The polarisations' onsets lie close together: their spread, from where one reaches 1 per μm to where all do, is 0.01 eV.", "Up to 10 eV, the mean ε₂, smoothed by 0.1 eV, has peaks of 5.2 at 4.5 eV, 5.5 at 6.1 eV and 3.1 at 8.9 eV.", "The mean index rises by 0.0765 from 656 to 486 nm, for an Abbe number of 12.0, which doesn't count, since the crystal absorbs at or near those wavelengths.", "Sunlight (AM1.5G) offers 5.4 mA/cm² above the band gap of 2.57 eV, of which a film 500 nm thick on a mirror, with no reflection at its front, absorbs 1.1 by direct transitions. With only the radiative loss of a perfect absorber with that gap, a film's efficiency would be 2.2%."]}, "run_times": {"this_property": ["HSE06 single point (6 atoms, 32 k-points): 5 s on 16 vCPUs (AMD EPYC).", "r²SCAN+rVV10 single point with independent-particle optics, 2 runs (6 atoms, 64 k-points): 21 s (1 k-point for the optics, 14 empty bands) and 2.5 min (41 empty bands, k·p interpolation between the k-points) on 4 vCPUs (Intel Xeon).", "Together these used 13 vCPU-minutes."]}}